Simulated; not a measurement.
{"film": "amorphous In–Ga–Zn oxide (In:Ga:Zn = 1:2:1)", "defect": "an oxygen vacancy", "method": "Plane-wave PAW DFT in VASP 6.6.1, with the potentials In_d, Ga_d_GW, Zn, O and H, at 450 eV, in a periodic amorphous cell of about 72 metal atoms, made self-consistent at the one k-point (¼, ¼, ¼). Each run begins with a rough one in PBEsol, which in a charged cell gives a BRMIX warning, as it starts from neutral atoms. Every run is a single point at a structure that r²SCAN relaxed in our DFT code, in a cell that a learned potential had quenched. A defect's structure is a minimum from a search about one site. It needn't be the lowest there, nor its charge the stable one. The cell has one defect for about 100 O, and a uniform background cancels any charge. Its O are matched to the perfect film's by the least movement, which also names any vacant site, and a distance from the defect is from the nearest of that site and its H. The O K edge is the absorption of X-rays by one O's 1s electron, in the dipole approximation, as the mean of three polarisations. The cell is made self-consistent, without spin, with a whole 1s electron or half of one taken from that O and from the cell, in the meta-GGA r²SCAN or LAK. With that density held, the empty levels are found at four special k-points. A line's energy is its level, plus the cost in total energy of the whole hole in the same functional, plus one constant for each method, which puts crystalline ZnO's highest peak at 537.6 eV, the median of seven published spectra, which span 1.1 eV. Lines are Gaussians, 1 eV wide at half height, and there are no vibrations or excitations of a second electron. Everything is for 528 to 548 eV. The edge is where the cross-section first reaches 0.25 Mb, the mean energy is weighted by it, and a peak is a maximum that stands out by 3% of the highest. An initial-state shift is the depth of r²SCAN's 1s level with no hole, less the mean in the perfect cell. For that, the levels of the half of the atoms that lie furthest from the defect are aligned with the perfect cell's. The O is the hydroxyl's, or at a vacancy the one within 4 Å whose level the vacancy changes most, up or down. It's compared with the O at the same site of the perfect film. A film's spectrum would be the mean over all its O. The initial-state shifts aren't corrected for the charged defect's periodic images or background. In, Ga and Zn count as bonded to O within 2.65, 2.35 and 2.5 Å, and to H within 2.45, 2.2 and 2.25, and H to O within 1.3.", "film's_making": "The film is modelled by 8 cubic, periodic and stoichiometric cells of 171 atoms, with no surface and no hydrogen of their own. A learned potential cooled each from a melt, at 10 K/ps from 1,900 to 700 K, at no pressure. r²SCAN relaxed the cells to zero pressure, though a cube keeps a shear stress of about 1 GPa, and aged them: it put a vacancy (neutral, and +2) or a proton at each O, or a hydride beside each metal atom, relaxed, undid that and relaxed again, and kept any form that was over 0.04 eV lower with no O–O or metal–metal bond. A wider search can still find lower ones. A sputtered or ALD film isn't made so, and its structure may differ.", "known_errors": "At three sites in r²SCAN with a whole hole, a 3×3×3 mesh in place of the four k-points changed the cross-section by 1% on average, and moved the edge and peaks by at most 0.1 eV, though a faint peak can come or go. No larger cell was tried, and no second code has repeated a spectrum.", "lab_check": "Six measured peaks of crystalline β-Ga₂O₃, In₂O₃ and Mg(OH)₂ were compared with our nearest ones. On the scale that we had fixed beforehand, from the highest peaks of ZnO and MgO, r²SCAN's with a whole hole were 1.0 eV off on average, or 30% of the peaks' spacing, which misses our bar of 15%. That matched different peaks of MgO, so after seeing the spectra we set the scale here on ZnO alone. On it the miss is 0.5 eV (15%) with a whole hole in either functional, which is no fresh test. Half a hole does as well on the oxides, but gives no separate first peak in the hydroxide. The heights weren't checked, and we found no measured spectrum of a film like these or of a defect.", "series": "O K edges: oxygen vacancies in amorphous In–Ga–Zn oxide (In:Ga:Zn = 1:2:1)", "cell": {"name": "cell 5, site 163", "atoms_with_no_defect": "In18 Ga36 Zn18 O99", "side_Å": 13.03, "film's_density_g/cm³": 5.66}, "charge": "+2", "metals_about_the_vacant_site_in_the_perfect_film": "InGaZn", "atoms_within_4_Å_of_the_defect_or_described_below,_by_their_numbers_in_this_cell,_xyz_in_Å": "the vacant site: 0.00 0.00 0.00; O 156: 1.77 1.42 -0.81; Zn 59: 0.54 2.48 0.24; O 113: -2.13 -0.43 -1.47; In 12: 2.01 -0.40 -1.84; Ga 42: -2.55 -1.28 0.16; O 114: -1.54 -2.71 0.64; O 111: 0.44 -1.11 -2.97; Ga 25: -1.06 -0.02 -3.03; Zn 61: 2.28 -2.07 1.07; O 140: -0.55 2.71 1.80; O 122: -2.87 -0.26 1.68; O 100: 3.16 -0.26 1.11; O 145: 2.52 -2.20 -0.96; O 141: -0.52 1.77 -3.07; Ga 26: 3.34 1.42 0.42; O 86: -0.66 3.60 -0.98; Zn 62: 0.57 -0.54 3.84; O 155: 1.29 1.22 3.52; Zn 57: -0.73 -3.11 2.34; O 169: 2.07 -1.58 3.04", "about_this_form": ["The perfect film here is a lower form of the cell, to which the search for this defect led."], "O": "atom 156", "is": "the most changed O within 4 Å", "neighbours_(and_how_many_O_each_metal_has)": "Zn at 1.94 Å (4 O), Ga at 1.99 Å (4 O), In at 2.10 Å (4 O), Zn at 2.11 Å (5 O)", "from_the_defect_Å": 2.41, "in_the_perfect_film": "Ga at 1.90 Å (4 O), Zn at 1.99 Å (4 O), Zn at 2.00 Å (5 O), In at 2.19 Å (5 O)", "moved_from_there_Å": 0.41, "initial-state_shift_in_r²SCAN_eV": 0.75, "of_which_the_change_from_the_perfect_film_eV": 0.65, "absorption_in_the_perfect_film": {"cross-section_in_Mb_at_every_0.5_eV_from_528_eV": {"r²SCAN, whole hole": "0.00 0.00 0.00 0.00 0.00 0.00 0.03 0.09 0.17 0.28 0.43 0.66 0.93 1.19 1.36 1.21 0.97 0.80 0.68 0.57 0.50 0.47 0.48 0.45 0.47 0.54 0.59 0.61 0.57 0.53 0.52 0.46 0.44 0.44 0.44 0.42 0.43 0.44 0.41 0.36 0.33", "r²SCAN, half a hole": "0.00 0.00 0.00 0.00 0.00 0.02 0.05 0.12 0.22 0.30 0.39 0.56 0.75 1.02 1.25 1.31 1.25 1.12 0.93 0.75 0.64 0.63 0.59 0.56 0.58 0.63 0.68 0.70 0.69 0.68 0.61 0.54 0.52 0.53 0.52 0.53 0.56 0.54 0.46 0.40 0.40", "LAK, whole hole": "0.00 0.00 0.00 0.00 0.00 0.01 0.03 0.09 0.17 0.28 0.45 0.70 0.99 1.27 1.36 1.14 0.87 0.72 0.63 0.52 0.45 0.44 0.44 0.43 0.45 0.51 0.56 0.57 0.54 0.52 0.51 0.46 0.43 0.43 0.42 0.41 0.43 0.44 0.40 0.34 0.33"}, "peaks_in_eV_(and_Mb)": {"r²SCAN, whole hole": "535.0 (1.36), 541.4 (0.61)", "r²SCAN, half a hole": "535.4 (1.32), 541.4 (0.70), 546.1 (0.56)", "LAK, whole hole": "534.8 (1.37), 541.3 (0.57)"}, "edge_eV": {"r²SCAN, whole hole": 532.38, "r²SCAN, half a hole": 532.17, "LAK, whole hole": 532.37}, "mean_energy_eV": {"r²SCAN, whole hole": 538.92, "r²SCAN, half a hole": 539.21, "LAK, whole hole": 538.87}}, "absorption_with_the_defect": {"cross-section_in_Mb_at_every_0.5_eV_from_528_eV": {"r²SCAN, whole hole": "0.00 0.00 0.00 0.00 0.00 0.01 0.05 0.15 0.22 0.35 0.57 0.84 1.13 1.36 1.46 1.27 0.89 0.57 0.44 0.43 0.45 0.42 0.38 0.37 0.35 0.35 0.37 0.43 0.55 0.65 0.64 0.55 0.48 0.45 0.47 0.45 0.43 0.43 0.42 0.40 0.38", "r²SCAN, half a hole": "0.00 0.00 0.00 0.00 0.00 0.01 0.07 0.17 0.28 0.38 0.48 0.66 0.92 1.23 1.56 1.71 1.34 0.87 0.67 0.62 0.55 0.50 0.50 0.45 0.40 0.39 0.42 0.52 0.66 0.73 0.70 0.62 0.55 0.54 0.54 0.53 0.53 0.52 0.49 0.45 0.42", "LAK, whole hole": "0.00 0.00 0.00 0.00 0.00 0.02 0.11 0.18 0.23 0.41 0.69 0.92 1.07 1.28 1.37 1.13 0.79 0.54 0.44 0.43 0.42 0.38 0.35 0.33 0.32 0.35 0.39 0.45 0.56 0.64 0.60 0.51 0.46 0.44 0.44 0.42 0.41 0.43 0.42 0.40 0.37"}, "peaks_in_eV_(and_Mb)": {"r²SCAN, whole hole": "534.9 (1.47), 542.7 (0.65)", "r²SCAN, half a hole": "535.4 (1.72), 542.6 (0.73)", "LAK, whole hole": "534.9 (1.37), 542.5 (0.64)"}, "edge_eV": {"r²SCAN, whole hole": 532.18, "r²SCAN, half a hole": 531.86, "LAK, whole hole": 532.1}, "mean_energy_eV": {"r²SCAN, whole hole": 538.77, "r²SCAN, half a hole": 538.94, "LAK, whole hole": 538.68}}, "change_from_the_perfect_film_eV": {"edge": {"r²SCAN, whole hole": -0.19, "r²SCAN, half a hole": -0.31, "LAK, whole hole": -0.27}, "mean energy": {"r²SCAN, whole hole": -0.15, "r²SCAN, half a hole": -0.27, "LAK, whole hole": -0.19}}, "run_times": ["r²SCAN ground state, with core levels and field gradients, in VASP, 2 runs (170 to 171 atoms): 688 to 1,218 s each on 16 vCPUs (AMD EPYC).", "r²SCAN single point with a core hole, and its absorption at that density, in VASP, 2 runs (170 to 171 atoms): 1,658 to 2,220 s each on 16 vCPUs (AMD EPYC, Intel Xeon).", "r²SCAN single point with half a core hole, and its absorption at that density, in VASP, 2 runs (170 to 171 atoms): 1,636 to 2,943 s each on 16 vCPUs (AMD EPYC).", "LAK single point with a core hole, and its absorption at that density, in VASP, 2 runs (170 to 171 atoms): 1,893 to 2,756 s each on 16 vCPUs (AMD EPYC, Intel Xeon).", "LAK ground state, with core levels and field gradients, in VASP, 2 runs (170 to 171 atoms): 929 to 1,078 s each on 16 vCPUs (AMD EPYC, Intel Xeon)."]}